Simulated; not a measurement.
{"formula": "TiIrAl", "space_group": "P6_3/mmc", "property": "Bader charges", "method": {"name": "r²SCAN, with Bader's analysis of the density", "program": "our DFT code", "known_error": "In our tests on over 100 crystals, our DFT code's and VASP's mean charges of an element differed by 0.01 e in the median, and by about 0.3 e at most, in perchlorates, where our DFT code's match a calculation with all the electrons."}, "notes": ["A Bader charge is not an oxidation state: in a salt it's usually smaller, and in an alloy it also counts how the atoms share the space.", "Our own script averages the atoms' charges, and gives any maximum of the density on a bond between two like atoms of a non-metal or metalloid to those atoms.", "Electrons between the atoms, as in an electride, count as an atom's unless the density has a maximum there.", "The values leave out spin–orbit coupling."], "caution": "The crystal's structure or ground state is in some doubt; see the notes after the results.", "values": {"mean_charges_e": {"Ti": 1.34, "Ir": -3.15, "Al": 1.8}, "mean_basin_volumes_Å3": {"Ti": 10.0, "Ir": 28.2, "Al": 6.3}}, "structure": {"cell": {"a": 4.38, "c": 5.36}, "sites": [["Ti", "2a", 0, 0, 0], ["Ir", "2c", "1/3", "2/3", 0.25], ["Al", "2d", "1/3", "2/3", 0.75]], "relaxed_in": "r²SCAN", "starting_structure": "a calculated one from the Alexandria database"}, "ground_state": {"method": "r²SCAN", "program": "our DFT code", "energy_above_hull_meV_per_atom": 106, "magnetic_order": "ferromagnetic", "kind_of_order_is_decided_in_this_method": false}, "notes_on_the_results": {"notes": ["The remaining notes are on the crystal's structure and ground state.", "Another structure of this formula, one from OQMD in space group P-62m, lies 89 meV per atom below the crystal.", "The magnetic order is undecided, since the lowest states are too close to rank with confidence. DFT often gives a metal weak moments that the real one lacks, so this one's may not be real."]}, "run_times": {"this_property": ["Our DFT code, r²SCAN single point with Bader charges (6 atoms, 12×12×12 k-mesh, spin-polarised): 71 s on 4 vCPUs (Intel Xeon)."]}}